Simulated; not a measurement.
{"formula": "Sc4Sb3Te", "space_group": "Cmmm", "property": "vacancy", "of": {"defect": "Sc vacancy", "site": ["Sc", "4g", 0.2569, 0, 0], "charge": 0}, "method": {"name": "r²SCAN+rVV10 supercell, relaxed in a fixed cell", "program": "dft", "known_error": "In 25 pure metals the vacancy's energy was 0.3 eV from the measured one on average and up to 1.1 eV off; no alloy or metallic compound was checked, and of magnetic compounds only two oxides, whose O vacancies were 0.3 and 0.9 eV too high."}, "notes": ["It is in a supercell of 48 atoms that repeats every 11.0 Å.", "In the compound the chemical potential of Sc is at most its element's, and wherever it is lower, the vacancy costs less by as much.", "An element's sites are numbered in the order in which the structure lists them.", "The values leave out spin–orbit coupling."], "values": {"formation_energy_with_its_atom_put_in_its_element_eV": 2.19, "the_same_with_no_atom_moved_eV": 2.28, "element_as": "hcp Sc (space group P6_3/mmc, ferromagnetic in r²SCAN+rVV10, unlike the real metal; the moments lower that metal by about 40 meV per Sc atom)", "change_of_net_moment_muB": 0.0}, "structure": {"cell": {"a": 8.286, "b": 11.716, "c": 4.142}, "sites": [["Sc", "4g", 0.2569, 0, 0], ["Sc", "4j", 0, 0.253, 0.5], ["Sb", "2c", 0.5, 0, 0.5], ["Sb", "4e", 0.25, 0.25, 0], ["Te", "2d", 0, 0, 0.5]], "relaxed_in": "r²SCAN+rVV10", "starting_structure": "a calculated one from the Alexandria database"}, "ground_state": {"method": "r²SCAN+rVV10", "program": "dft", "energy_above_hull_meV_per_atom": 8, "magnetic_order": "none"}, "notes_on_the_results": {"notes": ["Of the sites that DFT relaxed, the cheapest is Sc1. The energy with no atom moved is rough, since it adds the gain by relaxing as found on the relaxation's coarser k-points.", "Relaxing moves the nearest atoms: 4 Sb by 0.04 Å inwards on average; 2 Te by 0.01 Å inwards on average.", "The final run's finer k-points raised the vacancy's energy by 0.09 eV, which is included. A learned potential (PET-OMat) gave DFT its first guesses, and found no other low minimum by pushing the atoms around this vacancy. Also relaxed: Sc2, 0.48 eV higher (its largest move is Sb's 0.07 Å). That comparison is only on the relaxation's coarser k-points."]}, "run_times": {"this_property": ["The learned potential PET-OMat, relaxations of a supercell with a vacancy (47 atoms, 2 defect positions): 27 s on 16 vCPUs (AMD EPYC).", "r²SCAN+rVV10 relaxation in a fixed cell, 3 runs (18 k-points): from 22 s (47 atoms, 4 steps) to 88 s (47 atoms, 5 steps) on 16 vCPUs, summing to 2.5 min.", "r²SCAN+rVV10 single point, 7 runs: from 20 s (8 atoms, 108 k-points) to 4.0 min (47 atoms, 18 k-points, spin-polarised) on 4 vCPUs, summing to 15 min.", "r²SCAN+rVV10 single point, 2 runs (47 atoms): 48 s (18 k-points, spin-polarised) and 2.5 min (144 k-points) on 16 vCPUs.", "Together these used 2.7 vCPU-hours.", "Its runs, timed or not, include those on the perfect crystal, but not any shared ones behind its element's energy."]}}